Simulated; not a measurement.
{"formula": "Y3Pd2Zn9", "space_group": "Immm", "property": "orbital make-up of the electronic states", "method": {"name": "r²SCAN, with Löwdin's projections of the states", "program": "our DFT code", "known_error": "In our tests on 61 crystals, our DFT code and VASP agreed within 0.05 eV on a centre and 1 point on a share nine times in ten, but another choice of orbitals often changes a share by 10 to 60% of itself, and typically moves a centre by 0.1 eV, or by 0.3 for an early metal's d and 0.7 for a metal's p."}, "notes": ["Our DFT code projects the states on free atoms' orbitals, made orthogonal by Löwdin's method, and our own script averages over energy, so counts and shares are approximate.", "A shell's centre is the mean energy of the middle 80% of its filled states, over all its element's atoms, and its marks are the means around their 10% and 90% points. Its count includes its share of the bonds, so a formally empty shell has one too.", "In our tests against measurement (in arXiv:1505.05245 and arXiv:2007.11150), r²SCAN put the d states of Zn and Cd 1.6 to 3.2 eV too high.", "Energies are from the Fermi level, and states are counted down to −12 eV, or −17 for Y 4d and Zn 3d. A shell may have gaps between its marks, so its centre is a mean and needn't be a level. Weight in a distant band can pull a mark far out, and the centre too.", "Densities of states are of both spins, and are converged to about 5%, except beside narrow peaks and in dips. Those at the Fermi level are averaged over about 0.1 eV, so beside a steep edge they take in its tail.", "The d shell of Y is wide enough to take in part of the neighbours' states, so its weight in the filled states and at the Fermi level can be too high."], "caution": "Some of these results are doubtful; see the notes after them.", "values": {"filled_shells": {"Y 4d": {"electrons_per_atom": 2.6, "centre_eV": -2.2, "lower_mark_eV": -6.2, "upper_mark_eV": -0.3}, "Pd 4d": {"electrons_per_atom": 9.5, "centre_eV": -3.23, "lower_mark_eV": -4.7, "upper_mark_eV": -2.1}, "Zn 3d": {"electrons_per_atom": 10.0, "centre_eV": -7.45, "lower_mark_eV": -7.9, "upper_mark_eV": -6.9}}, "states_at_the_fermi_level_per_eV_per_atom": 0.49, "mean_states_per_eV_per_atom_in_ranges_from_the_fermi_level": {"−1.5 to 0 eV": 0.46, "−0.3 to 0 eV": 0.45, "0 to 0.3 eV": 0.51, "0 to 1.5 eV": 0.42}, "shares_at_the_fermi_level_percent": {"Y 4d": 51, "Pd 4d": 5, "Zn 3d": 1, "the rest": 42}, "states_at_the_fermi_level_per_eV_per_atom_of_its_element": {"Y 4d": 1.18, "Pd 4d": 0.17, "Zn 3d": 0.011}}, "structure": {"cell": {"a": 4.284, "b": 8.79, "c": 12.952}, "sites": [["Y", "2a", 0, 0, 0], ["Y", "4i", 0, 0, 0.3034], ["Pd", "4h", 0, 0.1945, 0.5], ["Zn", "2d", 0.5, 0, 0.5], ["Zn", "8l", 0, 0.2811, 0.1305], ["Zn", "8l", 0, 0.3582, 0.3331]], "relaxed_in": "r²SCAN", "starting_structure": "a calculated one from the Alexandria database"}, "ground_state": {"method": "r²SCAN", "program": "our DFT code", "energy_above_hull_meV_per_atom": 12, "magnetic_order": "none"}, "notes_on_the_results": {"notes": ["Within 1.5 eV of the Fermi level the density of states, per eV and atom and averaged over about 0.1 eV, is highest (0.54) at +0.10 eV. Within 1.5 eV of the Fermi level it is lowest (0.26) at the upper end of that range.", "The rest of the states lies in shells that aren't named, such as most elements' outer s, or in no orbital, as between the atoms. At the Fermi level it is so large that the named shells are a poor description. Most metals' empty p shells aren't projected on, so their neighbours' counts and shares take in part of that weight."]}, "run_times": {"this_property": ["Our DFT code, r²SCAN single point with density of states (14 atoms, 9×9×9 k-mesh, 17×17×17 k-mesh for the density of states): 2.0 min on 16 vCPUs (AMD EPYC)."]}}